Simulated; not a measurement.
{"formula": "Mn2Ru", "space_group": "Cmcm", "property": "Mössbauer parameters", "of": {"nucleus": "99Ru"}, "method": {"name": "r²SCAN", "program": "dft", "known_error": "In our tests its isomer shifts missed 11 measured ones by 0.06 mm/s on average, of a range of 1.9."}, "notes": ["The parameters are for atoms at rest. Velocities are for the γ ray of 89.4 keV. The coupling is eQVzz, for the excited level's tabulated quadrupole moment Q of +231 mb (Stone, IAEA, INDC(NDS)-0833, 2021).", "The hyperfine field rests on the calculated magnetic order, leaves out its orbital and dipolar parts, which can be as large, and isn't given as a value. In our tests on two oxides, with parallel spins, it was 0.9 and 2.9 times the measured one.", "The isomer shift is against Ru metal, from the density at the nucleus by a straight line that is fitted to the measured shifts of 11 sites. Four of those are complex ions, which we calculated in salts of our own choice. We haven't compared this nucleus's calculated couplings with measured ones.", "The gradients are those of the magnetic state, whose order, uneven filling of the orbitals or slight distortion can give a site a gradient or an asymmetry that the structure's symmetry forbids.", "The remaining notes are on the crystal's structure and ground state.", "r²SCAN can give a metal moments that are too large, or that the real one lacks, and can choose the wrong order.", "r²SCAN's large moments on Mn made several metals' volumes over 5% too large in our tests."], "caution": "The crystal's structure or ground state is in some doubt; see the notes after the results.", "values": {"sites": {"Ru": {"isomer_shift_mm_per_s": -0.13, "quadrupole_coupling_mm_per_s": 0.09, "Vzz_1e21_V_per_m2": 1.14, "asymmetry": 0.28, "Vzz_axis": "along b", "contact_hyperfine_field_T": null}}}, "structure": {"cell": {"a": 3.272, "b": 12.032, "c": 4.19}, "sites": [["Mn", "4c", 0, 0.0791, 0.25], ["Mn", "4c", 0, 0.7466, 0.25], ["Ru", "4c", 0, 0.409, 0.25]], "relaxed_in": "r²SCAN", "starting_structure": "a calculated one from the Alexandria database"}, "ground_state": {"method": "r²SCAN", "program": "dft", "energy_above_hull_meV_per_atom": 15, "magnetic_order": "ferrimagnetic"}, "notes_on_the_results": {"notes": ["At Ru the calculation gives a contact hyperfine field of −3.6 T, counted as positive along the crystal's net spin moment.", "By Löwdin's projections, Ru's d orbitals hold 7.60 electrons, and dxy + dx²−y² − (dxz + dyz)/2 − dz² is +0.05, with z along the axis of Vzz. These counts move charge from anions to cations, so they compare only between sites with like neighbours, and to about 0.03 electron. A positive imbalance makes Vzz more positive, but uneven p orbitals, which aren't counted, often outweigh it.", "The remaining notes are on the crystal's structure and ground state.", "The crystal's relaxation moved far from the starting structure.", "Its opposed Mn moments are equal, as in an antiferromagnet, and it counts as ferrimagnetic only because no symmetry relates their sites."]}, "run_times": {"this_property": ["r²SCAN single point with electric field gradients, 2 runs (6 atoms, spin-polarised): 39 s (2,304 k-points) and 1.9 min (4,860 k-points) on 16 vCPUs (Intel Xeon).", "r²SCAN single point (6 atoms, 1,050 k-points, spin-polarised): 2.1 min on 4 vCPUs (Intel Xeon).", "Together these used 50 vCPU-minutes."]}}